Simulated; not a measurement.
{"formula": "VRh6Ga", "space_group": "P4/mmm", "property": "relaxed structure and formation energy", "method": {"name": "r²SCAN", "program": "dft", "known_error": "On alloys and other crystals with few anions or none in our tests, it missed measured formation enthalpies by 0.05 eV per atom and volumes by 1.5% on average. Its competing phases and elements may have used any of our builds. Put on one zero, their energies agreed within 0.13 meV per atom in nine of ten, but about one magnetic run in fifty ended in another state."}, "notes": ["A learned potential took the relaxation's first steps, and DFT finished it. No distortion of lower symmetry was looked for, except any that an order of spins or orbitals brings, so the crystal may be unstable against one.", "The hull is built from a list of measured and predicted phases of these elements, in the same method. Most of those were relaxed by a learned potential and then loosely by DFT, which in a few left the potential's cell as it was.", "In our tests the cohesive energies of 22 transition metals missed by 0.4 eV per atom on average, and a compound carries its elements' errors in proportion.", "The states at the Fermi level are averaged over about 0.1 eV.", "A label such as Rh1 counts that element's sites, in the structure's order.", "The formation energy is relative to bcc V, fcc Rh and α-Ga.", "Our list of phases has no other structure of this formula, so none was compared."], "values": {"formation_energy_eV_per_atom": -0.391, "energy_above_hull_meV_per_atom": 9, "cohesive_energy_eV_per_atom": 5.41, "band_gap_eV": 0.0, "states_at_fermi_level_per_eV_per_atom": 0.75, "unenhanced_sommerfeld_coefficient_mJ_per_K2_per_mol_of_atoms": 1.78, "density_g_per_cm3": 11.26, "volume_Å3_per_atom": 13.61, "magnetic_order": "none", "dimensions_of_bonding": 3, "is_polar": false, "nearest_neighbours_Å": {"Rh–Rh": 2.64, "V–Rh": 2.64, "Rh–Ga": 2.68}, "neighbours": {"V": "12 Rh (8 at 2.64 and 4 at 2.68 Å) [cuboctahedron]", "Rh1": "8 Rh at 2.64 Å and 4 V at 2.68 Å [cuboctahedron]", "Rh2": "4 Ga at 2.68 Å and 8 Rh at 2.71 Å [cuboctahedron]", "Rh3": "2 V at 2.64 Å, 8 Rh (2 at 2.64, 4 at 2.68 and 2 at 2.71 Å) and 2 Ga at 2.71 Å [cuboctahedron]", "Ga": "12 Rh (4 at 2.68 and 8 at 2.71 Å) [cuboctahedron]"}, "shortest_distances_of_other_pairs_Å": {"V–Ga": 3.78, "V–V": 3.79, "Ga–Ga": 3.79}, "lowest_mixture_of_other_formulas": [{"formula": "VRh5", "space_group": "Cmmm", "share_of_atoms": 0.75, "formation_energy_eV_per_atom": -0.291, "structure_is_from": "OQMD"}, {"formula": "RhGa", "space_group": "Pm-3m", "share_of_atoms": 0.25, "formation_energy_eV_per_atom": -0.727, "structure_is_from": "the Materials Project"}], "energy_above_that_mixture_meV_per_atom": 9}, "structure": {"cell": {"a": 3.794, "c": 7.564}, "sites": [["V", "1a", 0, 0, 0], ["Rh", "1c", 0.5, 0.5, 0], ["Rh", "1d", 0.5, 0.5, 0.5], ["Rh", "4i", 0, 0.5, 0.2435], ["Ga", "1b", 0, 0, 0.5]], "relaxed_in": "r²SCAN", "before_relaxation": {"source": "a calculated one from the Alexandria database", "space_group": "P4/mmm", "cell": {"a": 3.826, "c": 7.661}, "sites": [["V", "1a", 0, 0, 0], ["Rh", "1c", 0.5, 0.5, 0], ["Rh", "1d", 0.5, 0.5, 0.5], ["Rh", "4i", 0, 0.5, 0.243], ["Ga", "1b", 0, 0, 0.5]]}}, "notes_on_the_results": {"notes": ["No lower state came from starting with parallel or opposed spins."]}, "run_times": {"relaxation_and_ground_state": ["The learned potential PET-OMat, first guess at the structure, which DFT may not use (8 atoms): 14 s on 4 vCPUs (AMD EPYC).", "r²SCAN single point, 9 runs: from 8 s (8 atoms, 486 k-points, light settings) to 25 s (16 atoms, 216 k-points, spin-polarised, light settings) on 4 vCPUs (AMD EPYC), summing to 1.9 min.", "r²SCAN single point, 3 runs (16 atoms, spin-polarised, light settings): from 12 s (243 k-points) to 14 s (216 k-points) on 16 vCPUs (AMD EPYC), summing to 39 s.", "r²SCAN relaxation (8 atoms, 384 k-points, 5 steps): 16 s on 4 vCPUs (AMD EPYC).", "r²SCAN relaxation (8 atoms, 810 k-points, 4 steps): 13 s on 16 vCPUs (AMD EPYC).", "r²SCAN single point with band energies (8 atoms, 432 k-points, bands at 175 k-points): 19 s on 4 vCPUs (AMD EPYC).", "Together these used 25 vCPU-minutes."]}}